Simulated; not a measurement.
{"formula": "Gd2Ir2Cu", "space_group": "Immm", "property": "optical response and colour of a metal", "method": {"name": "r²SCAN", "program": "dft", "known_error": "In our tests on 21 metals, its reflectance near 633 nm missed the measured one by 4 percentage points in the median, but by 19 to 28 in copper, TiN and AuAl₂, and in an earlier test by 38 in VN."}, "notes": ["The spectrum is that of independent particles, without local fields or spin–orbit coupling. The free electrons' damping isn't calculated, but taken as 0.1 eV. The transitions between bands are smeared by 0.1 eV, and their lifetimes, which would smooth peaks and dips, are left out.", "A reflectance is a flat surface's at normal incidence, and the colour is that of its mirror reflection in daylight. They and ε are means over polarisations. The film is free-standing and has that mean ε, and the sunlight is AM1.5G. The sphere is far smaller than the wavelength, and a value for a range is a mean over photon energy. The dip is the lowest clear local minimum from 390 to 750 nm, and its place is only rough.", "r²SCAN puts the filled d bands of Cu too high, so any transitions from them begin too low, in a true metal by some tenths of an eV. These are the figures of the magnetic order that is given, and can change much with that order. The plasma energy and colour can be far off if the moments are false. r²SCAN misplaces the f levels of Gd, so the transitions from or to them are unreliable.", "The lowest plasmon is taken as the first energy at which ε₁ rises through zero with an ε₂ under 2, or under 5 if that zero is sharp. The strongest peak of energy loss can lie far higher. Over 8 eV ε₁ often grazes zero, so the plasmon can be many eV wide, and another zero could have counted. Its energy hasn't been tested against measurement.", "The remaining notes are on the crystal's structure and ground state.", "r²SCAN can choose the wrong magnetic order in a metal."], "values": {"unscreened_plasma_energy_of_free_electrons_eV": 3.92, "least_unscreened_plasma_energy_over_polarisations_eV": 3.81, "polarisation_of_plasmon_and_onset": "none, as they are those of the mean ε", "lowest_plasmon_eV": 13.05, "interband_onset_eV": null, "reflectance_percent": {"450 nm": 48, "550 nm": 49, "633 nm": 49, "650 nm": 48}, "permittivity_at_633_nm": {"ε1": 3.8, "ε2": 18}, "dip_in_reflectance": {"wavelength_nm": 460, "reflectance_percent": 47}, "interband_ε2": {"0.5 eV": 54, "0.75 eV": 40, "1 eV": 34, "1.25 eV": 21, "1.5 eV": 19, "2 eV": 17, "3 eV": 16, "5 eV": 7.8}, "colour_CIELAB": {"L*": 75, "a*": 0, "b*": 1, "C*": 1}, "sunlight_absorbed_by_an_opaque_piece_percent": 46, "daylight_through_a_10_nm_film_percent": 27, "width_of_hyperbolic_range_eV": 0.0, "absorption_of_a_small_sphere_in_water_um2_per_um3": {"400 to 700 nm": 13, "700 to 1350 nm": 6.3}, "mean_interband_ε2_from_800_to_2500_nm": 32}, "structure": {"cell": {"a": 4.199, "b": 5.697, "c": 8.258}, "sites": [["Gd", "4i", 0, 0, 0.2969], ["Ir", "4g", 0, 0.2654, 0], ["Cu", "2b", 0, 0.5, 0.5]], "relaxed_in": "r²SCAN", "starting_structure": "a guess, made by putting other elements into another crystal's structure, and relaxing or resizing it with learned potentials"}, "ground_state": {"method": "r²SCAN", "program": "dft", "energy_above_hull_meV_per_atom": 0, "magnetic_order": "ferromagnetic"}, "notes_on_the_results": {"notes": ["The free electrons' plasma energy is 3.92 eV (4.1 along a, 3.8 along b and 3.8 along c). The mean ε₁ first rises through zero at 1.40 eV, but with an ε₂ of 20 that is too damped to count as a plasmon. The lowest zero that is sharp, or has little loss, is the plasmon at 13.05 eV.", "The mean ε₂ of the transitions between bands is already over 1 at 0.3 eV, the lowest energy that is looked at, so no onset is given. A clear window, in which it stays under 1 just above the plasmon, is looked for only where the plasmon lies under 5 eV.", "At 633 nm, by axis, ε is 0.43 + 23i along a, 2.0 + 18i along b and 9.1 + 13i along c. Depending on the polarisation, it reflects 55% along a, 50% along b and 40% along c, a contrast of 15 points.", "The absorption of a small sphere of it in water has no strong, clear peak between 0.5 and 5 eV, but rises to 69 μm² per μm³ by 5 eV. The sphere's plasmon needs ε₁ near −3.5 and a small ε₂.", "From 2.78 eV to 4.07 eV, ε₁ is negative for one polarisation and positive for another, and that is the widest of several such stretches. But to count as hyperbolic it has to be larger in size than ε₂ in both, and no such range is 0.05 eV wide. Within that stretch it comes nearest at 3.60 eV, where ε is −2.1 + 10i along a, −2.6 + 14i along b and 3.9 + 18i along c."]}, "run_times": {"this_property": ["r²SCAN single point with independent-particle optics (5 atoms, 1,152 k-points, 576-point k-mesh for the optics, 117 bands, k·p interpolation between the k-points, spin-polarised): 3.9 min on 4 vCPUs (Intel Xeon)."]}}